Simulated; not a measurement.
{"formula": "BaZrF6", "space_group": "P2_1/c", "property": "Seebeck coefficient against doping and temperature", "of": {"carriers": "electrons"}, "method": {"name": "Boltzmann equation at a constant relaxation time, on HSE06's bands with spin–orbit coupling, as our own script fitted them to its levels and r²SCAN's", "program": "The DFT code and BoltzTraP2 26.3.1", "known_error": "In our only tests with gaps over 1 eV in r²SCAN, on three oxides and TiCoSb, whose gaps reach 2.2 eV, it fell short of all 14 measured coefficients, typically by a third."}, "notes": ["BoltzTraP2 interpolated the bands from 58 k-points that symmetry leaves distinct, and misses further points near the edges by about 2 meV.", "Each mass is that of one parabolic band with as many electrons and the same conductivity or Seebeck coefficient.", "The values without an axis are for grains of all orientations side by side. In so low a symmetry the axes are the conductivity's principal ones, which are found anew at each doping and temperature.", "While one sign of carrier conducts, the coefficient depends on how the relaxation time changes with energy, and not on its length. The second set of values has scattering in proportion to the density of states, which in doped crystals missed measurements by more, nearly always falling short, and sometimes had the wrong sign.", "Doping only moves the Fermi level in the static crystal's bands, which is crude at 10²¹ per cm³. Phonon drag and polarons are left out, and whether the crystal can be so doped or so heated isn't calculated.", "The remaining notes are on the crystal's structure and ground state.", "The gap of a halide in r²SCAN is typically 25 to 35% too narrow, by our tests."], "caution": "Some of these results are doubtful; see the notes after them.", "values": {"net_doping_per_cm3": [1e+18, 1e+19, 1e+20, 1e+21], "seebeck_coefficient_microvolt_per_K": {"300 K": [-696, -497, -301, -121], "600 K": [-782, -584, -386, -192], "900 K": [-820, -622, -424, -226]}, "seebeck_coefficient_with_scattering_by_density_of_states_microvolt_per_K": {"300 K": [-628, -430, -235, -54], "600 K": [-728, -530, -332, -138], "900 K": [-780, -582, -384, -188]}, "seebeck_coefficient_by_axis_microvolt_per_K": {"best conducting": {"300 K": [-695, -497, -300, -114], "600 K": [-766, -568, -369, -171], "900 K": [-801, -603, -404, -205]}, "second": {"300 K": [-694, -496, -300, -125], "600 K": [-797, -599, -401, -211], "900 K": [-839, -640, -442, -246]}, "third": {"300 K": [-703, -505, -311, -151], "600 K": [-811, -613, -415, -222], "900 K": [-841, -643, -444, -246]}}, "conductivity_over_relaxation_time_1e18_per_ohm_m_s": {"300 K": [0.0043, 0.042, 0.41, 3.1], "600 K": [0.0019, 0.019, 0.19, 1.6], "900 K": [0.0012, 0.012, 0.12, 1.1]}, "conductivity_over_relaxation_time_by_axis_1e18_per_ohm_m_s": {"best conducting": {"300 K": [0.0075, 0.075, 0.73, 5.5], "600 K": [0.0032, 0.032, 0.31, 2.6], "900 K": [0.0018, 0.018, 0.18, 1.6]}, "second": {"300 K": [0.0037, 0.037, 0.36, 2.6], "600 K": [0.0018, 0.018, 0.18, 1.6], "900 K": [0.0012, 0.012, 0.12, 1.1]}, "third": {"300 K": [0.0015, 0.015, 0.14, 1.1], "600 K": [0.00083, 0.0083, 0.082, 0.73], "900 K": [0.00058, 0.0058, 0.058, 0.54]}}, "fermi_level_above_the_conduction_band_bottom_eV": {"300 K": [-0.15, -0.09, -0.03, 0.04], "600 K": [-0.38, -0.26, -0.14, -0.02], "900 K": [-0.63, -0.45, -0.27, -0.08]}, "conductivity_mass_in_electron_masses": {"300 K": [6.6, 6.6, 6.9, 9.2], "600 K": [15, 15, 15, 17], "900 K": [23, 23, 24, 26]}, "seebeck_mass_in_electron_masses": {"300 K": [4.8, 4.8, 4.8, 4.6], "600 K": [4.7, 4.7, 4.7, 4.5], "900 K": [4.2, 4.2, 4.2, 4.0]}, "highest_power_factor_over_relaxation_time_1e10_W_per_m_K2_s": {"300 K": 5.3, "600 K": 6.0, "900 K": 5.5}, "doping_at_that_power_factor_per_cm3": {"300 K": 4e+20, "600 K": 1e+21, "900 K": 1e+21}, "seebeck_coefficient_at_that_power_factor_microvolt_per_K": {"300 K": -180, "600 K": -195, "900 K": -226}, "gap_of_these_bands_eV": 8.79}, "structure": {"cell": {"a": 6.527, "b": 9.502, "c": 9.199, "beta": 127.25}, "sites": [["Ba", "4e", 0.0892, 0.181, 0.3618], ["Zr", "4e", 0.3802, 0.5362, 0.6355], ["F", "4e", 0.0485, 0.0316, 0.8855], ["F", "4e", 0.1803, 0.719, 0.5302], ["F", "4e", 0.228, 0.04, 0.6777], ["F", "4e", 0.3371, 0.1551, 0.2106], ["F", "4e", 0.426, 0.6041, 0.8595], ["F", "4e", 0.483, 0.6234, 0.4707]], "relaxed_in": "r²SCAN", "starting_structure": "a measured one from the Crystallography Open Database"}, "ground_state": {"method": "r²SCAN", "program": "dft", "energy_above_hull_meV_per_atom": 0, "magnetic_order": "none"}, "notes_on_the_results": {"notes": ["The electrons are so heavy that they may hop rather than move in bands, which the calculation assumes.", "The bands are r²SCAN's, corrected by a fit to HSE06's own levels at 36 k-points. Near the edges the fit misses a point that is left out of it by about 2 meV, on average.", "The bands have a gap of 8.79 eV, against a gap of 7.27 eV in r²SCAN with spin–orbit coupling.", "Within 0.3 eV of their bottom, the conduction bands have minima at the zone-boundary point k = (0.5, 0, 0) (one valley), at the zone-boundary point k = (0.5, 0, −0.5) (one valley, 0.09 eV higher), at the zone-boundary point k = (0.5, 0, −0.5) (one valley, 0.11 eV higher), at the zone-boundary point k = (0.5, 0, −0.5) (one valley, 0.14 eV higher) and further off at other points. Here k is in the reciprocal axes of the conventional cell. Valleys with a barrier of under 15 meV between them count as one.", "The highest power factor is sought among the dopings of 10¹⁷ to 10²¹ per cm³ that give the coefficient the carriers' own sign, and leave the Fermi level within 0.5 eV of the gap. At 900 K it is still rising at one of those limits."]}, "run_times": {"this_property": ["r²SCAN+SOC single point with band energies, 4 runs (32 atoms, 24 k-points): from 23 s (bands at 6 k-points) to 70 s (bands at 41 k-points) on 16 vCPUs (AMD EPYC), summing to 3.0 min.", "Gaussian-process model of a hybrid's correction to the bands, 3 runs: 1 to 2 s each on 4 vCPUs (Intel Xeon), summing to 5 s.", "HSE06+SOC single point with band energies, 5 runs (32 atoms, 8 k-points, bands at 6 k-points, light settings): 83 s to 1.8 min each on 32 vCPUs (AMD EPYC), summing to 7.9 min.", "BoltzTraP2, band interpolation and Boltzmann transport (32 atoms, 44 bands, 58 irreducible k-points): 7 s on 4 vCPUs (Intel Xeon).", "BoltzTraP2, band interpolation and search for valleys (32 atoms, 44 bands, 58 irreducible k-points): 3 s on 4 vCPUs (Intel Xeon).", "Together these used 5.0 vCPU-hours."]}}